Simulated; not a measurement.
{"formula": "Zr3Ni2Rh2As4", "space_group": "Pm", "property": "orbital make-up of the electronic states", "method": {"name": "r²SCAN, with Löwdin's projections of the states", "program": "our DFT code", "known_error": "In our tests on 61 crystals, our DFT code and VASP agreed within 0.05 eV on a centre and 1 point on a share nine times in ten, but another choice of orbitals often changes a share by 10 to 60% of itself, and typically moves a centre by 0.1 eV, or by 0.3 for an early metal's d and 0.7 for a metal's p."}, "notes": ["Our DFT code projects the states on free atoms' orbitals, made orthogonal by Löwdin's method, and our own script averages over energy, so counts and shares are approximate.", "A shell's centre is the mean energy of the middle 80% of its filled states, over all its element's atoms, and its marks are the means around their 10% and 90% points. Its count includes its share of the bonds, so a formally empty shell has one too.", "Energies are from the Fermi level, and states are counted down to −12 eV, or −17 for Zr 4d, As 4s and As 4p. A shell may have gaps between its marks, so its centre is a mean and needn't be a level. Weight in a distant band can pull a mark far out, and the centre too.", "Densities of states are of both spins, and are converged to about 5%, except beside narrow peaks and in dips. Those at the Fermi level are averaged over about 0.1 eV, so beside a steep edge they take in its tail.", "The rest of the states lies in shells that aren't named, such as most elements' outer s, or in no orbital, as between the atoms. Most metals' empty p shells aren't projected on, so their neighbours' counts and shares take in part of that weight."], "values": {"filled_shells": {"Zr 4d": {"electrons_per_atom": 3.1, "centre_eV": -2.76, "lower_mark_eV": -7.4, "upper_mark_eV": -0.4}, "Ni 3d": {"electrons_per_atom": 8.9, "centre_eV": -2.16, "lower_mark_eV": -4.0, "upper_mark_eV": -0.9}, "Rh 4d": {"electrons_per_atom": 8.3, "centre_eV": -2.76, "lower_mark_eV": -5.0, "upper_mark_eV": -0.8}, "As 4s": {"electrons_per_atom": 1.5, "centre_eV": -12.0, "lower_mark_eV": -12.7, "upper_mark_eV": -8.3}, "As 4p": {"electrons_per_atom": 3.7, "centre_eV": -4.21, "lower_mark_eV": -6.1, "upper_mark_eV": -1.2}}, "states_at_the_fermi_level_per_eV_per_atom": 0.73, "mean_states_per_eV_per_atom_in_ranges_from_the_fermi_level": {"−1.5 to 0 eV": 0.74, "−0.3 to 0 eV": 0.73, "0 to 0.3 eV": 0.4, "0 to 1.5 eV": 0.45}, "shares_at_the_fermi_level_percent": {"Zr 4d": 31, "Rh 4d": 29, "As 4p": 19, "Ni 3d": 17, "As 4s": 1, "the rest": 5}, "states_at_the_fermi_level_per_eV_per_atom_of_its_element": {"Zr 4d": 0.82, "Ni 3d": 0.66, "Rh 4d": 1.15, "As 4s": 0.02, "As 4p": 0.37}}, "structure": {"cell": {"a": 6.523, "b": 3.875, "c": 7.322, "beta": 90.87}, "sites": [["Zr", "1a", 0, 0, 0], ["Zr", "1a", 0.4797, 0, 0.8509], ["Zr", "1b", 0.541, 0.5, 0.4804], ["Ni", "1a", 0.3896, 0, 0.2242], ["Ni", "1b", 0.6572, 0.5, 0.1086], ["Rh", "1a", 0.8601, 0, 0.6103], ["Rh", "1b", 0.1815, 0.5, 0.7355], ["As", "1a", 0.2327, 0, 0.5223], ["As", "1a", 0.7554, 0, 0.2841], ["As", "1b", 0.28, 0.5, 0.075], ["As", "1b", 0.7807, 0.5, 0.8005]], "relaxed_in": "r²SCAN", "starting_structure": "a calculated one from the Open Quantum Materials Database"}, "ground_state": {"method": "r²SCAN", "program": "our DFT code", "energy_above_hull_meV_per_atom": 76, "magnetic_order": "none"}, "notes_on_the_results": {"notes": ["Within 1.5 eV of the Fermi level the density of states, per eV and atom and averaged over about 0.1 eV, is highest (1.23) at the lower end of that range. Within 1.5 eV of the Fermi level it is lowest (0.24) at +0.30 eV."]}, "run_times": {"this_property": ["Our DFT code, r²SCAN single point with density of states (11 atoms, 270 k-points, 1,530-point k-mesh for the density of states): 72 s on 16 vCPUs (AMD EPYC)."]}}